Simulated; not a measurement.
{"property": "migration barrier of a dopant or an impurity", "host": "YF3", "host_structure": "orthorhombic", "guest": "Au", "defect": "interstitial Au", "charge": 3, "unpaired_electrons": 0, "choice_of_charge": "A rough first look in r²SCAN tried the charges +3, +1 and −1. This one was taken as the lowest of those over part of the gap. It needn't be the stable one at a given Fermi level.", "definition": "The highest point of the lowest path that was found on which the guest can travel without end in at least one direction, counted from the defect's lowest form (a form is a relaxed local minimum), at a fixed charge and spin. As for diffusion in equilibrium, the path needn't pass through that form, though a guest that starts there has to get out of it first. The guest may take a host atom's site while that atom stays beside it (within 3.3 Å for the lowest form, unless the path has a lower one, and about 4.6 Å on the way, or 0.3 Å more in the larger cell). It leaves out the energy to form the defect, and any trapping at others.", "method": "Plane-wave PAW DFT in our DFT code, on the host's r²SCAN lattice, with the supercell fixed and all atoms free. Forms were relaxed from many starts and joined by climbing-image elastic bands, in r²SCAN at 420 eV, in 64 sites with one mean-value k-point. The search then went on from its low forms and hops in 256 sites with the Γ point. In all it took 163 relaxations and 127 bands in r²SCAN. r²SCAN's barrier is from single points on the deciding structures, at 520 eV with one mean-value k-point. HSE06's adds to each of those the change from r²SCAN to HSE06 in the 64-site cell, where both relaxed the forms and the bands. HSE06 had no search of its own. The barrier has no spin polarisation. Single points at 420 eV, with the searches' k-points, then tested the lowest form and the highest saddle against r²SCAN's triplet and, if that lay under 2.5 eV above, against a start with opposite spins. Warnings about magnetism can come from those. A charged cell has a uniform background, and no correction, which would nearly cancel in a barrier. There is no zero-point, thermal, spin–orbit or added dispersion term.", "known_errors": "Against measured barriers of interstitials, r²SCAN missed 13 in covalent semiconductors, mostly silicon, by 0.11 eV on average (at worst 0.75 too low); 5 of H, Li and He in TiO₂, SnO₂ and In₂O₃ by 0.42 eV on average (at worst 1.15 too low); and 10 loosely measured ones, most in nitrides, by 0.43 eV on average (at worst 1.15 too low). HSE06 did about as well. None was of a halogen or in HfO₂, ZrO₂ or Al₂O₃, and a measured barrier can include trapping or be along a harder direction. The search can miss a lower form or path. A second one, with other random starts and twice the effort, moved 3 of 97 barriers by over 0.1 eV. VASP, on the same structures, came within 0.02 eV of 18 r²SCAN barriers of closed-shell defects in hosts with a gap, on average, and 0.11 at worst.", "migration_barrier_eV": {"r2SCAN": 1.62, "HSE06": 1.65}, "r2SCAN_barrier_is_for_travel": "in all three dimensions, to within about 0.05 eV", "directions": {"about": "These are r²SCAN's as relaxed, and those by extent count from form A. Directions and planes are in the conventional cell, and stand for their equivalents, which together may span more dimensions than one path does. All but the lowest had a lighter search, and so are upper bounds.", "r2SCAN_barriers_by_extent_of_travel_eV": {"along [0 1 0]": 1.62, "in all three dimensions": 1.63}}, "path": {"about": "Structures and energies here are r²SCAN's as relaxed, before the final single points, and energies count from form A. A letter stands for all of a form's copies by symmetry, and a hop may be taken either way. Up to five of the lowest forms are listed, with those on the path. Other atoms than those named may lie well off their sites.", "forms": {"A": {"r2SCAN_energy_eV": 0.0, "is": "Au between the sites. Nearest to the guest are 4 F at 1.93 to 1.95 Å."}, "B": {"r2SCAN_energy_eV": 0.54, "is": "Au between the sites. Nearest to the guest are 4 F at 1.92 to 1.98 Å and 1 F at 2.34 Å."}, "C": {"r2SCAN_energy_eV": 0.66, "is": "Au between the sites, with a displaced Y atom 2.8 Å from it. Nearest to the guest are 4 F at 1.89 to 2.01 Å."}, "D": {"r2SCAN_energy_eV": 0.83, "is": "Au between the sites. Nearest to the guest are 4 F at 1.90 to 2.07 Å and 1 F at 2.34 Å."}, "E": {"r2SCAN_energy_eV": 0.87, "is": "Au between the sites. Nearest to the guest are 4 F at 1.90 to 1.96 Å."}}, "hops": [{"hop": 1, "between": ["D", "A"], "largest_moves": "Au by 1.2 Å", "r2SCAN_energies_along_it_eV": [0.83, 0.91, 1.17, 0.9, 0.38, 0.1, 0.0]}, {"hop": 2, "between": ["C", "D"], "largest_moves": "Au by 1.8 Å and Y by 1.4 Å", "r2SCAN_energies_along_it_eV": [0.66, 0.99, 1.62, 1.28, 0.98, 0.89, 0.83], "is_the_highest": true, "its_moments_or_occupations_change_on_the_way": true}, {"hop": 3, "between": ["C", "C"], "largest_moves": "Y by 1.7 Å", "r2SCAN_energies_along_it_eV": [0.66, 0.85, 1.02, 0.99, 1.02, 0.94, 0.76, 0.66]}], "a_sequence_of_hops_that_repeats": [1, 2, 3, 2, 1], "at_the_highest_saddle": "Nearest to the guest are 5 F at 1.92 to 2.16 Å."}, "r2SCAN_as_relaxed_by_sites_in_the_supercell_eV": {"64": 1.75, "256": 1.62, "64, for the larger cell's form and saddle": 1.83}, "structures": {"about": "The cells are the host's r²SCAN ones. The atoms are those within 4.5 Å of the guest, in Å from it, as r²SCAN relaxed them. The saddle needn't lie beside the lowest form.", "space_group": "Pnma (62)", "conventional_cell_ang": [[6.374, 0.0, 0.0], [0.0, 6.862, 0.0], [0.0, 0.0, 4.377]], "supercell_ang": [[12.748, 0.0, -8.754], [-12.748, 0.0, -8.754], [0.0, 13.723, 8.754]], "lowest_form": ["Au 0.00 0.00 0.00", "F 0.32 1.80 0.62", "F -0.31 -1.80 -0.62", "F -1.22 -0.24 1.51", "F 1.22 0.23 -1.51", "F -2.29 0.38 -0.73", "F 2.29 -0.38 0.73", "F -0.90 -0.41 -2.73", "F 0.90 0.41 2.73", "Y -2.56 -1.88 0.34", "Y 2.56 1.88 -0.34", "Y -1.18 1.85 -2.44", "Y 1.18 -1.85 2.45", "F 0.85 2.76 -1.65", "F -0.85 -2.76 1.66", "Y 0.87 -1.89 -2.74", "Y -0.87 1.89 2.74", "F -2.08 2.91 -0.61", "F 2.08 -2.91 0.61", "F -2.99 1.75 1.83", "F 2.99 -1.75 -1.83", "F -3.33 -1.78 -1.78", "F 3.33 1.78 1.78", "F -1.09 -3.02 -2.74", "F 1.09 3.02 2.74", "F -1.05 3.84 1.66", "F 1.05 -3.84 -1.66", "F 4.27 0.46 -0.56", "F -4.27 -0.46 0.56", "Y -4.05 1.73 -0.22", "Y 4.05 -1.73 0.22", "F 2.14 -0.42 -3.85", "F -2.14 0.41 3.85", "F 0.22 1.69 -4.09", "F -0.22 -1.70 4.10", "F 2.14 3.89 0.47", "F -2.14 -3.89 -0.47"], "highest_saddle": ["Au 0.00 0.00 0.00", "F 0.13 -1.64 -0.98", "F 1.80 0.68 -0.23", "F -0.46 1.49 1.14", "F -1.25 -1.01 1.37", "F -1.95 0.24 -0.91", "F 0.16 2.56 -1.01", "Y 0.56 1.10 -2.70", "F 1.95 -0.75 2.22", "F 2.04 -0.69 -2.24", "Y 0.21 0.45 3.18", "F 0.90 -2.93 1.04", "Y -3.11 0.39 1.00", "F -0.87 -0.58 -3.20", "Y -1.30 -3.18 0.41", "F 2.07 1.68 2.35", "F 3.24 -1.64 0.11", "F -3.19 -1.80 0.18", "F -2.01 0.56 3.15", "Y 3.60 0.47 1.07", "F -2.87 2.50 0.19", "F 0.05 -1.76 3.39", "F 2.50 1.91 -2.20", "F -1.34 1.91 -3.06", "Y 2.07 -2.99 -1.34", "F -2.11 -2.93 -1.88", "F 1.01 3.90 1.01", "Y -1.19 3.99 0.34", "F 3.33 2.62 0.20", "F 0.04 2.66 3.32", "F 0.13 -4.20 -1.02"]}, "warnings_in_any_run_including_those_set_aside": {"cutoff_below_recommended": "The cutoff of 420 eV is below the recommended 500 eV.", "changed_orbitals": "An atom's p, d or f electrons moved to other orbitals or atoms between two SCF runs.", "neb_electronic_states": "The barrier may be based on energies from two different electronic states.", "neb_end_point": "The first end point is at least 0.797 eV higher than another geometry on the same side of the energy maximum, so the barrier from this end point is underestimated.", "barrier_in_doubt": "The path is highest at an end point, so it has no barrier, to the accuracy of force_tolerance.", "lost_moment": "An atom or the cell lost its initial magnetic moment."}, "run_times": ["a first look at one charge, with several r²SCAN relaxations side by side, in our DFT code (65 atoms): 199 s on 16 vCPUs (AMD EPYC).", "a stretch of the search, which is many r²SCAN relaxations and elastic bands, in our DFT code, 3 runs (65 to 257 atoms): 4,866 to 6,406 s each on 16 vCPUs (AMD EPYC).", "r²SCAN single point, in our DFT code, 2 runs (65 atoms): 11 to 14 s each on 16 vCPUs (AMD EPYC).", "r²SCAN single point, at the higher cutoff and on the finer mesh, in our DFT code, 5 runs (257 atoms): 88 to 103 s each on 16 vCPUs (AMD EPYC).", "relaxations in r²SCAN and then in HSE06, in our DFT code (65 atoms): 53 s on 16 vCPUs (AMD EPYC).", "elastic bands in r²SCAN and then in HSE06, with their ends' relaxations, in our DFT code, 4 runs (65 atoms): 228 to 373 s each on 16 vCPUs (AMD EPYC).", "HSE06 single point, in our DFT code (65 atoms): 38 s on 16 vCPUs (AMD EPYC).", "r²SCAN single points that test a closed shell against spin-polarised states, in our DFT code (257 atoms): 325 s on 16 vCPUs (AMD EPYC).", "r²SCAN and HSE06 single points that test a closed shell against spin-polarised states, in our DFT code, 2 runs (65 atoms): 200 to 217 s each on 16 vCPUs (AMD EPYC)."]}